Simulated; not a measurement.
{"formula": "NaYCu2P2", "space_group": "P-3m1", "property": "Bader charges", "method": {"name": "r²SCAN, with Bader's analysis of the density", "program": "our DFT code", "known_error": "In our tests on over 100 crystals, our DFT code's and VASP's mean charges of an element differed by 0.01 e in the median, and by about 0.3 e at most, in perchlorates, where our DFT code's match a calculation with all the electrons."}, "notes": ["A Bader charge is not an oxidation state: in a salt it's usually smaller, and in an alloy it also counts how the atoms share the space.", "Our own script averages the atoms' charges, and gives any maximum of the density on a bond between two like atoms of a non-metal or metalloid to those atoms.", "Electrons between the atoms, as in an electride, count as an atom's unless the density has a maximum there."], "structure": {"cell": {"a": 3.967, "c": 7.889}, "sites": [["Na", "1a", 0, 0, 0], ["Y", "1b", 0, 0, 0.5], ["Cu", "2d", "1/3", "2/3", 0.2561], ["P", "2d", "1/3", "2/3", 0.7293]], "relaxed_in": "r²SCAN", "starting_structure": "a calculated one, made by putting other elements into a structure from the Materials Project or the Crystallography Open Database and relaxing it with the learned potential PET-OMat"}, "values": {"mean_charges_e": {"Na": 0.84, "Y": 1.82, "Cu": -0.04, "P": -1.29}, "mean_basin_volumes_Å3": {"Na": 9.2, "Y": 14.3, "Cu": 16.4, "P": 25.7}}, "ground_state": {"method": "r²SCAN", "program": "our DFT code", "energy_above_hull_meV_per_atom": 0, "magnetic_order": "none"}, "run_times": {"this_property": ["Our DFT code, r²SCAN single point with Bader charges (6 atoms, 1,029 k-points): 10 s on 4 vCPUs (AMD EPYC)."]}}